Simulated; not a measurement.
{"formula": "C2H3F2NO", "space_group": "P2_1/c", "property": "effective masses", "method": {"name": "r²SCAN+rVV10 without spin–orbit coupling or phonons, as the bare bands' conductivity masses, averaged over each edge's carriers at 300 K", "program": "The DFT code and BoltzTraP2 26.3.1"}, "notes": ["A carrier's mass is the harmonic mean over directions.", "The distance to the next band is the least at one k-point, among the states within 0.1 eV of the edge.", "Values are capped at 50 mₑ. A heavier mass is only rough, and the interpolation's noise can make it far too light.", "Coordinates of k are in the reciprocal axes of the conventional cell.", "The remaining notes are on the crystal's structure and ground state.", "In a crystal of molecules, the gap in r²SCAN+rVV10 was typically 35 to 45% narrower than by G₀W₀ in our tests."], "caution": "Some of these results are doubtful; see the notes after them.", "values": {"electron_mass_mₑ": 1.9, "electron_masses_by_direction_mₑ": {"along a": 1.2, "normal to the ab plane": 2.5, "along b": 2.9}, "electron_density_of_states_mass_mₑ": 2.1, "effective_density_of_conduction_states_at_300_K_per_cm3": 7.6e+19, "conduction_bottom_at": "Γ", "distance_to_the_next_conduction_band_eV": 0.0, "hole_mass_mₑ": 17, "hole_masses_by_direction_mₑ": {"at 8° from the normal to the ab plane": 9.3, "along b": 16, "at 8° from a": "over 50"}, "hole_density_of_states_mass_mₑ": 18, "effective_density_of_valence_states_at_300_K_per_cm3": 1.9e+21, "valence_top_at": "near k = (0.28, 0, 0.18)", "distance_to_the_next_valence_band_eV": 0.0}, "structure": {"cell": {"a": 5.107, "b": 11.815, "c": 6.997, "beta": 130.69}, "sites": [["C", "4e", 0.1095, 0.1802, 0.4605], ["C", "4e", 0.2659, 0.1018, 0.6862], ["H", "4e", 0.1603, 0.2309, 0.0145], ["H", "4e", 0.3031, 0.5132, 0.5477], ["H", "4e", 0.3041, 0.5784, 0.7746], ["O", "4e", 0.1022, 0.0824, 0.7568], ["N", "4e", 0.4208, 0.5639, 0.7025], ["F", "4e", 0.2376, 0.6644, 0.2136], ["F", "4e", 0.2439, 0.1552, 0.3486]], "relaxed_in": "r²SCAN+rVV10", "starting_structure": "a measured one from the Crystallography Open Database"}, "ground_state": {"method": "r²SCAN+rVV10", "program": "dft", "energy_above_hull_meV_per_atom": 193, "magnetic_order": "none"}, "notes_on_the_results": {"notes": ["Holes, whose edge lies at a point near k = (0.28, 0, 0.18): 9.34 mₑ at 8° from the normal to the ab plane, 16.0 along b and 87 at 8° from a, with a harmonic mean of 16.6. Their density-of-states mass, with all bands and valleys, is 17.9 mₑ. At the edge's own wavevector, the next band lies 0.08 eV lower. Among the states within 0.1 eV of the edge, that vertical distance falls to zero.", "The interpolation failed our checks on a uniform k-mesh of 168 points, so these masses are from one of 480, with any finer points near the band edges.", "The remaining notes are on the crystal's structure and ground state.", "Its volume ends 12% smaller and its cell's b ends 8% shorter than in the measured structure from which it began. The calculation leaves out thermal and zero-point expansion."], "on_the_method": {"known_error": "We have no test on crystals of molecules or on bands as narrow as its holes', whose masses depend strongly on the functional, and whose real carriers often hop as small polarons."}}, "run_times": {"this_property": ["r²SCAN+rVV10 single point with band energies, 14 runs (36 atoms, 30 k-points): from 3 s (bands at 1 k-point) to 45 s (bands at 741 k-points) on 16 vCPUs (AMD EPYC), summing to 4.5 min.", "BoltzTraP2, band interpolation and Boltzmann transport (36 atoms, 11 bands, 597 irreducible k-points): 26 s on 4 vCPUs (Intel Xeon).", "BoltzTraP2, band interpolation and Boltzmann transport (36 atoms, 11 bands, 2,004 irreducible k-points): 2.4 min on 32 vCPUs (Intel Xeon).", "Together these used 2.5 vCPU-hours."]}}